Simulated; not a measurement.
{"formula": "Ba3Hf2TiO9", "space_group": "P-3m1", "property": "Seebeck coefficient against doping and temperature", "of": {"carriers": "holes"}, "method": {"name": "Boltzmann equation at a constant relaxation time, on HSE06's bands with spin–orbit coupling, as our own script fitted them to its levels and r²SCAN's", "program": "The DFT code and BoltzTraP2 26.3.1", "known_error": "In our only tests with gaps over 1 eV in r²SCAN, on three oxides and TiCoSb, whose gaps reach 2.2 eV, it fell short of all 14 measured coefficients, typically by a third."}, "notes": ["BoltzTraP2 interpolated the bands from 191 k-points that symmetry leaves distinct, and misses further points near the edges by about 2 meV.", "Each mass is that of one parabolic band with as many holes and the same conductivity or Seebeck coefficient.", "The values without an axis are for grains of all orientations side by side.", "While one sign of carrier conducts, the coefficient depends on how the relaxation time changes with energy, and not on its length. The second set of values has scattering in proportion to the density of states, which in doped crystals missed measurements by more, nearly always falling short, and sometimes had the wrong sign.", "Doping only moves the Fermi level in the static crystal's bands, which is crude at 10²¹ per cm³. Phonon drag and polarons are left out, and whether the crystal can be so doped or so heated isn't calculated.", "The remaining notes are on the crystal's structure and ground state.", "In a wide-gap oxide of Ti, V, Nb, Ta, Mo or W, the gap in r²SCAN is typically 0 to 15% below the measured edge of absorption, by our tests."], "caution": "Some of these results are doubtful; see the notes after them.", "values": {"net_doping_per_cm3": [1e+18, 1e+19, 1e+20, 1e+21], "seebeck_coefficient_microvolt_per_K": {"300 K": [739, 541, 344, 160], "600 K": [810, 612, 414, 217], "900 K": [848, 650, 452, 254]}, "seebeck_coefficient_with_scattering_by_density_of_states_microvolt_per_K": {"300 K": [673, 475, 284, 130], "600 K": [778, 579, 382, 194], "900 K": [822, 623, 425, 230]}, "seebeck_coefficient_by_axis_microvolt_per_K": {"a": {"300 K": [740, 542, 346, 161], "600 K": [814, 615, 417, 221], "900 K": [852, 654, 455, 258]}, "c": {"300 K": [736, 538, 341, 157], "600 K": [804, 605, 407, 210], "900 K": [840, 641, 443, 245]}}, "conductivity_over_relaxation_time_1e18_per_ohm_m_s": {"300 K": [0.014, 0.14, 1.4, 14], "600 K": [0.013, 0.13, 1.3, 13], "900 K": [0.012, 0.12, 1.2, 12]}, "conductivity_over_relaxation_time_by_axis_1e18_per_ohm_m_s": {"a": {"300 K": [0.014, 0.14, 1.4, 14], "600 K": [0.014, 0.14, 1.4, 13], "900 K": [0.013, 0.13, 1.3, 12]}, "c": {"300 K": [0.014, 0.14, 1.4, 13], "600 K": [0.012, 0.12, 1.2, 12], "900 K": [0.011, 0.11, 1.1, 11]}}, "fermi_level_below_the_valence_band_top_eV": {"300 K": [-0.15, -0.09, -0.03, 0.05], "600 K": [-0.36, -0.24, -0.12, 0.01], "900 K": [-0.59, -0.41, -0.23, -0.04]}, "conductivity_mass_in_electron_masses": {"300 K": [2.0, 2.0, 2.0, 2.0], "600 K": [2.1, 2.1, 2.1, 2.2], "900 K": [2.3, 2.3, 2.3, 2.4]}, "seebeck_mass_in_electron_masses": {"300 K": [6.7, 6.7, 6.7, 6.7], "600 K": [5.8, 5.8, 5.8, 5.6], "900 K": [5.2, 5.2, 5.2, 5.0]}, "highest_power_factor_over_relaxation_time_1e10_W_per_m_K2_s": {"300 K": 36, "600 K": 61, "900 K": 76}, "doping_at_that_power_factor_per_cm3": {"300 K": 1e+21, "600 K": 1e+21, "900 K": 1e+21}, "seebeck_coefficient_at_that_power_factor_microvolt_per_K": {"300 K": 160, "600 K": 217, "900 K": 254}, "gap_of_these_bands_eV": 4.18}, "structure": {"cell": {"a": 5.816, "c": 7.128}, "sites": [["Ba", "1a", 0, 0, 0], ["Ba", "2d", "1/3", "2/3", 0.3363], ["Hf", "2d", "1/3", "2/3", 0.8284], ["Ti", "1b", 0, 0, 0.5], ["O", "3e", 0.5, 0, 0], ["O", "6i", 0.162, 0.838, 0.6606]], "relaxed_in": "r²SCAN", "starting_structure": "a calculated one from the Alexandria database"}, "ground_state": {"method": "r²SCAN", "program": "dft", "energy_above_hull_meV_per_atom": 5, "magnetic_order": "none"}, "notes_on_the_results": {"notes": ["The bands are r²SCAN's, corrected by a fit to HSE06's own levels at 36 k-points. Near the edges the fit misses a point that is left out of it by about 2 meV, on average.", "The bands have a gap of 4.18 eV, against a gap of 3.08 eV in r²SCAN with spin–orbit coupling.", "Within 0.3 eV of their top, the valence bands have maxima at A (one valley, shared by 2 bands), at A (one valley, 0.02 eV lower), at Γ (one valley, shared by 2 bands, 0.09 eV lower), at Γ (one valley, 0.28 eV lower) and further off at other points. Valleys with a barrier of under 15 meV between them count as one.", "The highest power factor is sought among the dopings of 10¹⁷ to 10²¹ per cm³ that give the coefficient the carriers' own sign, and leave the Fermi level within 0.5 eV of the gap. At 300, 600 and 900 K it is still rising at one of those limits."]}, "run_times": {"this_property": ["r²SCAN+SOC single point with band energies, 5 runs (15 atoms, 4×4×4 k-mesh): from 10 s (bands at 6 k-points) to 51 s (bands at 91 k-points) on 16 vCPUs, summing to 2.1 min.", "Gaussian-process model of a hybrid's correction to the bands, 3 runs: 2 s each on 4 vCPUs (AMD EPYC), summing to 6 s.", "HSE06+SOC single point with band energies, 2 runs (15 atoms, 18 k-points, light settings): 2.0 min (bands at 12 k-points) and 2.7 min (bands at 18 k-points) on 16 vCPUs (AMD EPYC).", "BoltzTraP2, band interpolation and Boltzmann transport (15 atoms, 15 bands, 191 irreducible k-points): 8 s on 4 vCPUs (AMD EPYC).", "BoltzTraP2, band interpolation and search for valleys (15 atoms, 15 bands, 191 irreducible k-points): 4 s on 4 vCPUs (AMD EPYC).", "Together these used 1.9 vCPU-hours."]}}